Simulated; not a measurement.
{"formula": "Sr2TiMoO6", "space_group": "C2/m", "property": "lattice thermal conductivity", "of": {"temperature_K": 300}, "method": {"name": "harmonic phonons by finite displacements in r²SCAN+U", "program": "Our DFT code for the forces and phonopy 4.13 for the interpolation, with our own scripts for the force constants and sums", "known_error": "In our tests of r²SCAN, 11 of 136 crystals with a measured structure had an imaginary mode, and in 7 crystals whose lowest mode was at 20i to 73i cm⁻¹, VASP's lay within 9 cm⁻¹ of it."}, "notes": ["The remaining notes are on the crystal's structure and ground state.", "The crystal's structure is within 0.1 Å of space group I4/m.", "The gap in r²SCAN+U may be too narrow, but a U on Mo or W can also open a gap in a crystal that is really a metal.", "r²SCAN+U can choose the wrong magnetic order, or give one to a crystal that really has none.", "With a U, an order of the d orbitals can distort a crystal far more than it really does."], "caution": "Some of these results are doubtful; see the notes after them.", "values": {"conductivity_W_per_m_K": null}, "structure": {"cell": {"a": 7.855, "b": 7.92, "c": 5.582, "beta": 134.39}, "sites": [["Sr", "4g", 0, 0.2508, 0], ["Ti", "2c", 0, 0, 0.5], ["Mo", "2d", 0, 0.5, 0.5], ["O", "4h", 0, 0.2482, 0.5], ["O", "4i", 0.2149, 0, 0.4334], ["O", "4i", 0.2739, 0, 0.9834]], "relaxed_in": "r²SCAN+U (U = 1.4 eV on Ti and 2.7 eV on Mo)", "starting_structure": "a calculated one from the Materials Project"}, "ground_state": {"method": "r²SCAN+U", "program": "our DFT code", "energy_above_hull_meV_per_atom": 8, "magnetic_order": "antiferromagnetic"}, "notes_on_the_results": {"notes": ["No conductivity was calculated, since the Boltzmann equation needs every phonon to be real.", "There are imaginary modes at 2 of the 6 wavevectors that were calculated. The lowest calculated mode is 45i cm⁻¹ at Γ. It has 97% of its kinetic energy on O. O moves furthest. So the crystal would distort at 0 K, unless zero-point motion prevents it. Heat can make such a structure stable, which harmonic phonons can't show.", "Its d or f orbitals are ordered, and how its modes split depends on which of their states the search found.", "The remaining notes are on the crystal's structure and ground state.", "The crystal's relaxation began in space group I4/m with 10 atoms in the primitive cell, and didn't keep that symmetry."]}, "run_times": {"this_property": ["Our DFT code, r²SCAN+U single point, 90 runs (spin-polarised): from 32 s (20 atoms, 240 k-points) to 7.4 min (40 atoms, 120 k-points) on 16 vCPUs, summing to 4.4 h.", "Our DFT code, PBEsol+U single point, 10 runs (20 atoms, spin-polarised): from 8 s (30 k-points, light settings) to 23 s (32 k-points) on 4 vCPUs (AMD EPYC), summing to 2.0 min.", "Our DFT code, PBEsol+U single point, 2 runs (20 atoms, spin-polarised): 13 s (150 k-points) and 17 s (240 k-points) on 16 vCPUs (AMD EPYC).", "Our DFT code, PBEsol+U search for the lowest filling of the orbitals, 2 runs (20 atoms, 16 k-points, spin-polarised, light settings): 6 to 40 s each on 4 vCPUs (AMD EPYC).", "Our DFT code, PBEsol+U relaxation (20 atoms, 72 k-points, spin-polarised, 8 steps): 18 s on 16 vCPUs (AMD EPYC).", "Our DFT code, PBEsol+U single point with band energies, 3 runs (20 atoms, 150 k-points, spin-polarised): from 10 s (bands at 15 k-points) to 34 s (bands at 161 k-points) on 16 vCPUs, summing to 61 s.", "Our DFT code, PBEsol+U DFPT permittivity and Born charges with their ground state (20 atoms, 150 k-points, further k-points of its own for the field's response, spin-polarised): 5.5 min on 16 vCPUs (Intel Xeon).", "phonopy, phonon spectrum and thermal properties from given force constants (10 atoms): 2 s on 4 vCPUs (AMD EPYC).", "phonopy, phonon density of states from given force constants (10 atoms): 2 s on 4 vCPUs (AMD EPYC).", "Together these used 73 vCPU-hours."]}}